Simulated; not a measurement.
{"formula": "Ba5O4", "space_group": "I4/m", "property": "relaxed structure and formation energy", "method": {"name": "r²SCAN+rVV10", "program": "dft", "known_error": "On compounds with a large volume per atom in our tests, it missed measured formation enthalpies by 0.06 eV per atom and volumes by 1.7% on average. Its competing phases and elements may have used any of our builds. Put on one zero, their energies agreed within 0.13 meV per atom in nine of ten, but about one magnetic run in fifty ended in another state."}, "notes": ["A learned potential took the relaxation's first steps, and DFT finished it. No distortion of lower symmetry was looked for, except any that an order of spins or orbitals brings, so the crystal may be unstable against one.", "The hull is built from a list of measured and predicted phases of these elements, in the same method. Most of those were relaxed by a learned potential and then loosely by DFT, which in a few left the potential's cell as it was.", "The states at the Fermi level are averaged over about 0.1 eV.", "A label such as Ba1 counts that element's sites, in the structure's order.", "The formation energy is relative to bcc Ba and O₂ molecules.", "Our list of phases has no other structure of this formula, so none was compared."], "structure": {"cell": {"a": 8.808, "c": 5.542}, "sites": [["Ba", "2a", 0, 0, 0], ["Ba", "8h", 0.1868, 0.3896, 0], ["O", "8h", 0.0999, 0.701, 0]], "relaxed_in": "r²SCAN+rVV10", "before_relaxation": {"source": "a calculated one from the Alexandria database", "space_group": "I4/m", "cell": {"a": 8.981, "c": 5.658}, "sites": [["Ba", "2a", 0, 0, 0], ["Ba", "8h", 0.1861, 0.3882, 0], ["O", "8h", 0.0996, 0.701, 0]]}}, "values": {"formation_energy_eV_per_atom": -2.454, "energy_above_hull_meV_per_atom": 62, "cohesive_energy_eV_per_atom": 4.96, "band_gap_eV": 0.0, "states_at_fermi_level_per_eV_per_atom": 0.31, "unenhanced_sommerfeld_coefficient_mJ_per_K2_per_mol_of_atoms": 0.74, "density_g_per_cm3": 5.8, "volume_Å3_per_atom": 23.89, "magnetic_order": "none", "dimensions_of_bonding": 3, "is_polar": false, "nearest_neighbours_Å": {"Ba–O": 2.65}, "neighbours": {"Ba1": "4 O at 2.78 Å [BaO₄ square]", "Ba2": "5 O at 2.65 to 2.85 Å [BaO₅ square pyramid]", "O": "6 Ba at 2.65 to 2.85 Å"}, "shortest_distances_of_other_pairs_Å": {"Ba–Ba": 3.81}, "lowest_mixture_of_other_formulas": [{"formula": "BaO", "space_group": "Fm-3m", "share_of_atoms": 0.889, "formation_energy_eV_per_atom": -2.831, "structure_is_from": "the Materials Project"}, {"formula": "Ba", "share_of_atoms": 0.111}], "energy_above_that_mixture_meV_per_atom": 62}, "notes_on_the_results": {"notes": ["Through its 4 O, Ba1 shares edges with 4 Ba, and corners with 12 Ba (Ba–O–Ba 93 to 177°). Through its 5 O, Ba2 shares edges with 8 Ba, and corners with 9 Ba (Ba–O–Ba 93 to 177°).", "No moments survive from a start with parallel spins."]}, "run_times": {"relaxation_and_ground_state": ["The learned potential PET-MAD, first guess at the structure, which DFT may not use (9 atoms): 8 s on 4 vCPUs (Intel Xeon).", "r²SCAN+rVV10 single point, 3 runs (9 atoms): from 8 s (160 k-points, light settings) to 15 s (45 k-points, spin-polarised) on 4 vCPUs (AMD EPYC), summing to 37 s.", "r²SCAN+rVV10 single point (9 atoms, 384 k-points): 9 s on 16 vCPUs (AMD EPYC).", "r²SCAN+rVV10 relaxation (9 atoms, 180 k-points, 4 steps): 9 s on 16 vCPUs (AMD EPYC).", "r²SCAN+rVV10 single point with band energies (9 atoms, 256 k-points, bands at 191 k-points): 9 s on 16 vCPUs (AMD EPYC).", "Together these used 10 vCPU-minutes."]}}